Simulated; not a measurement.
{"material": "amorphous SiO₂/largely crystalline HfO₂ with an oxide layer of 75% Sr and 25% V", "family": "dipole layers between amorphous silica and largely crystalline hafnia", "design": {"dopant": "V", "codopant": "Sr", "share": 75}, "added_cations_1e14_per_cm2": {"Sr": 5.44, "V": 1.81}, "method": "Learned potentials made this structure. NEP89 quenched the two films, and PET-MAD relaxed them, and then, with every mass set to 25 u, melted the middle of the stack at 5000 K, held it at 3200 K for 4.5 ps, cooled it to 1400 K in 9 ps and then to 100 K, and relaxed it. r²SCAN at 500 eV (PAW, Γ point, dipole correction) then relaxed it for up to 12 steps, towards 0.12 eV/Å. Atoms tagged 0 stayed where the potentials put them, and those tagged 2 moved as one body. The undoped stacks' and crystalline oxides' values were calculated beforehand in the DFT code, with the same PAW files. A threshold shift is the vacuum step of a blank, which is the same stack with a layer of HfO₂, less this stack's.", "check_against_measurements": "This method missed its check: for six elements, differences between mean shifts were 0.32 V off, where 0.25 was allowed and predicting no change gives 0.44. That supports a large change's direction, and not its size. The other quantities are unchecked. Measured with Sr alone, in other stacks: the most negative of five caps of unknown dose (Kirsch et al., Applied Physics Letters, 2008), whose shifts were 0.25 to 0.6 V in size (Sivasubramani et al., VLSI Symposium 2007). No measured shift was compared for V.", "limits": "There is no silicon channel, gate metal or fixed charge, and the layer was put at the interface by hand. The potentials have no explicit long-range electrostatics. PET-MAD's energies favour large dipoles more than r²SCAN's do, so it probably exaggerates differences between layers. The slab's free faces can set its gap. The melt's height is fixed by an assumed volume for each oxide, which the added thickness mostly repeats.", "note": "This is one small glass. Its step scatters from glass to glass by 0.6 to 1.2 V, depending on the layer, so only the mean of many is a prediction. A state's shares are as the DFT code divides it among the atoms, and another division would give other shares.", "zero_of_the_shifts": "The blank only adds HfO₂ to HfO₂, which should shift nothing, yet its vacuum step lies 0.26 ± 0.05 V from that of the stack with no layer, for an unknown cause. So the zero of these shifts is unsure by about that much, and those from the blank were mostly more negative than the measured ones.", "threshold_shift_of_all_cells_V": {"mean": -0.966, "standard_error": 0.083, "cells": 128, "mean_from_the_stack_with_no_layer": -0.702}, "r2SCAN": {"vacuum_step_hafnia_less_silica_eV": -0.78, "slab_gap_eV": 2.763, "highest_filled_state_shares": {"O": 0.96, "Si": 0.0, "Hf": 0.04, "Sr": 0.0, "V": 0.0}, "lowest_empty_state_shares": {"O": 0.25, "Si": 0.0, "Hf": 0.03, "Sr": 0.01, "V": 0.71}, "threshold_shift_V": -0.847, "largest_force_left_eV_per_angstrom": 0.428, "dopants": {"Sr": {"effective_coordination_number": 5.46, "oxygen_bond_angstrom": 2.543, "share_of_its_oxygens_on_Si": 0.36, "share_of_its_oxygens_on_Hf": 0.57}, "V": {"effective_coordination_number": 3.88, "oxygen_bond_angstrom": 1.73, "share_of_its_oxygens_on_Si": 0.0, "share_of_its_oxygens_on_Hf": 0.62}}, "Si_O_Si_bridges": 45, "oxygens_on_one_Si": 6, "O_O_bonds": 0}, "structure_from_the_learned_potentials": {"cell_angstrom": [10.5, 10.5, 30.0], "elements": "O O O Si O Si Si Si O O O O O O Si O Si Si O O O O O O Si O Si O O Si Si Si O Si O O O Si Si O O O O O O O O Si O O O Si O Si O O O O O O Si O Si O Si O Si O Si O Si O O O O O O O Hf O O O O O O Hf Hf Hf O Hf O Hf O O Hf O O O O O O O O O O Hf O O Hf O O O O Hf O Hf Hf O O O O Hf O Hf O O Hf O O O Hf Hf O O Hf Hf Hf Hf O Hf Hf O O Hf Sr O O Sr O O O O O V Sr V O Sr Sr O O Sr O", "tags": "1010001111111110011110001100010101011111001110111010111000000010011100001121121121221222111112221212112112221122111122222121122111112122222122211111111111111111111", "positions_angstrom": [[6.897, 8.74, 12.002], [4.009, 0.845, 6.091], [0.66, 0.695, 11.915], [4.506, 9.771, 6.206], [3.148, 3.468, 6.558], [2.521, 4.906, 7.155], [3.111, 4.792, 10.042], [9.073, 3.018, 9.635], [5.405, 0.398, 12.588], [1.66, 5.344, 10.453], [9.401, 2.334, 13.171], [9.358, 8.944, 12.969], [4.557, 7.47, 11.727], [9.742, 5.874, 11.436], [5.429, 2.061, 12.475], [4.399, 2.02, 8.451], [7.486, 9.611, 6.397], [3.964, 2.003, 10.035], [2.5, 0.481, 13.588], [3.126, 0.818, 10.784], [7.886, 0.299, 11.418], [7.993, 0.663, 6.256], [10.472, 0.589, 6.64], [8.596, 8.468, 5.983], [6.346, 10.211, 11.474], [6.944, 6.146, 11.23], [9.773, 7.464, 6.539], [3.448, 8.718, 5.495], [9.188, 4.302, 8.668], [2.249, 0.188, 12.008], [3.411, 1.947, 7.154], [8.245, 5.152, 11.559], [0.634, 7.739, 5.649], [0.198, 2.282, 12.133], [2.069, 1.305, 7.812], [2.506, 9.12, 11.838], [1.84, 6.758, 12.495], [8.496, 9.259, 11.72], [0.798, 6.441, 11.256], [8.044, 3.76, 10.707], [2.666, 6.396, 6.447], [0.243, 10.16, 9.036], [8.898, 8.702, 10.259], [2.956, 3.228, 10.28], [1.362, 2.994, 12.982], [9.349, 5.873, 6.466], [5.675, 9.967, 10.04], [3.111, 7.814, 12.572], [0.774, 7.797, 10.381], [8.902, 1.745, 8.534], [5.347, 2.243, 10.852], [9.834, 4.478, 7.18], [4.545, 5.287, 10.625], [8.076, 3.188, 13.758], [10.337, 2.734, 10.617], [1.863, 9.152, 7.335], [10.144, 7.732, 8.116], [6.03, 9.548, 5.624], [9.42, 3.087, 6.374], [0.948, 4.583, 7.329], [9.185, 1.55, 6.934], [3.348, 5.159, 8.512], [5.466, 6.622, 10.619], [7.209, 9.273, 7.96], [2.166, 7.961, 6.22], [4.26, 2.814, 13.234], [10.282, 8.636, 9.439], [8.136, 4.744, 13.152], [1.078, 0.036, 7.696], [4.611, 9.432, 7.804], [5.838, 8.989, 8.758], [5.655, 7.423, 9.147], [9.486, 0.479, 17.0], [7.008, 2.488, 18.957], [1.761, 4.391, 24.453], [4.609, 8.611, 17.791], [9.743, 9.486, 19.483], [4.2, 0.882, 24.503], [2.724, 2.393, 14.377], [9.897, 2.525, 19.153], [1.796, 2.645, 22.496], [8.415, 7.414, 20.53], [1.76, 0.891, 24.449], [7.012, 7.886, 24.454], [0.858, 0.895, 20.889], [5.637, 4.385, 22.98], [0.389, 4.388, 22.977], [8.305, 6.134, 24.077], [0.284, 4.424, 20.884], [8.336, 2.709, 20.365], [5.887, 8.113, 20.844], [2.83, 6.664, 20.572], [6.908, 8.766, 16.136], [4.202, 4.384, 24.504], [5.637, 0.884, 22.981], [9.45, 0.887, 24.505], [4.067, 1.199, 15.73], [1.798, 9.636, 22.495], [10.133, 3.235, 16.654], [9.453, 4.386, 24.503], [0.662, 7.722, 20.896], [4.347, 0.85, 18.574], [9.768, 2.639, 22.687], [4.492, 6.146, 19.706], [6.785, 9.745, 18.94], [8.304, 9.634, 24.079], [9.774, 9.639, 22.69], [4.52, 2.634, 22.69], [1.176, 9.556, 20.17], [5.919, 4.278, 20.858], [7.047, 6.137, 22.494], [9.772, 6.137, 22.684], [5.336, 6.615, 16.11], [3.364, 2.165, 17.273], [3.124, 8.668, 20.254], [9.983, 6.233, 19.882], [8.302, 2.636, 24.08], [4.522, 9.633, 22.687], [7.048, 9.631, 22.496], [7.012, 4.388, 24.45], [1.762, 7.885, 24.447], [5.043, 2.682, 19.866], [1.798, 6.133, 22.491], [10.203, 8.857, 17.479], [1.681, 5.997, 19.202], [4.522, 6.134, 22.687], [0.386, 0.89, 22.98], [5.357, 0.842, 20.867], [3.165, 3.266, 20.152], [6.843, 6.702, 18.267], [4.864, 9.7, 19.678], [1.276, 2.76, 20.262], [9.454, 7.884, 24.5], [8.392, 0.856, 20.918], [0.389, 7.885, 22.975], [5.64, 7.883, 22.98], [3.053, 6.133, 24.076], [3.052, 2.636, 24.078], [4.202, 7.883, 24.504], [6.616, 6.197, 20.26], [3.053, 9.633, 24.078], [7.046, 2.634, 22.497], [7.009, 0.885, 24.45], [7.969, 9.46, 20.507], [3.472, 5.505, 17.461], [9.808, 6.918, 18.022], [6.848, 2.5, 12.995], [8.105, 4.579, 17.271], [2.828, 3.644, 15.954], [0.487, 8.813, 15.736], [8.337, 4.931, 19.794], [7.836, 3.111, 15.324], [4.731, 3.433, 17.968], [5.986, 7.764, 17.163], [10.232, 0.063, 14.375], [0.142, 1.83, 17.26], [1.349, 1.351, 15.992], [2.831, 9.499, 15.83], [6.756, 0.9, 17.032], [1.644, 2.009, 18.375], [3.671, 8.011, 14.052], [6.08, 7.528, 13.934], [1.473, 9.375, 18.202]]}, "structure_after_r2SCAN": {"cell_angstrom": [10.5, 10.5, 30.0], "elements": "O O O Si O Si Si Si O O O O O O Si O Si Si O O O O O O Si O Si O O Si Si Si O Si O O O Si Si O O O O O O O O Si O O O Si O Si O O O O O O Si O Si O Si O Si O Si O Si O O O O O O O Hf O O O O O O Hf Hf Hf O Hf O Hf O O Hf O O O O O O O O O O Hf O O Hf O O O O Hf O Hf Hf O O O O Hf O Hf O O Hf O O O Hf Hf O O Hf Hf Hf Hf O Hf Hf O O Hf Sr O O Sr O O O O O V Sr V O Sr Sr O O Sr O", "tags": "1010001111111110011110001100010101011111001110111010111000000010011100001121121121221222111112221212112112221122111122222121122111112122222122211111111111111111111", "positions_angstrom": [[7.01, 8.786, 12.119], [4.009, 0.845, 6.091], [0.896, 0.816, 11.949], [4.506, 9.771, 6.206], [3.148, 3.468, 6.558], [2.521, 4.906, 7.155], [3.151, 4.78, 10.047], [9.148, 3.008, 9.632], [5.526, 0.504, 12.56], [1.728, 5.375, 10.479], [9.629, 2.493, 13.073], [9.581, 9.039, 12.89], [4.61, 7.454, 11.674], [9.821, 5.918, 11.432], [5.607, 2.164, 12.411], [4.399, 2.02, 8.451], [7.486, 9.611, 6.397], [4.052, 2.02, 10.036], [2.872, 0.748, 13.537], [3.284, 0.776, 10.733], [7.975, 0.299, 11.352], [7.993, 0.663, 6.256], [10.472, 0.589, 6.64], [8.596, 8.468, 5.983], [6.441, 10.216, 11.496], [6.998, 6.15, 11.196], [9.773, 7.464, 6.539], [3.448, 8.718, 5.495], [9.188, 4.302, 8.668], [2.47, 0.279, 12.055], [3.411, 1.947, 7.154], [8.337, 5.181, 11.523], [0.634, 7.739, 5.649], [0.447, 2.415, 12.064], [2.069, 1.305, 7.812], [2.645, 9.184, 12.042], [1.924, 6.804, 12.514], [8.6, 9.286, 11.721], [0.887, 6.495, 11.273], [8.157, 3.76, 10.734], [2.666, 6.396, 6.447], [0.243, 10.16, 9.036], [8.925, 8.643, 10.266], [3.005, 3.216, 10.288], [1.602, 3.2, 12.843], [9.349, 5.873, 6.466], [5.739, 9.911, 10.082], [3.235, 7.806, 12.638], [0.863, 7.84, 10.369], [8.902, 1.745, 8.534], [5.464, 2.3, 10.784], [9.834, 4.478, 7.18], [4.612, 5.25, 10.589], [8.265, 3.226, 13.668], [10.474, 2.751, 10.532], [1.863, 9.152, 7.335], [10.144, 7.732, 8.116], [6.03, 9.548, 5.624], [9.42, 3.087, 6.374], [0.948, 4.583, 7.329], [9.185, 1.55, 6.934], [3.348, 5.159, 8.512], [5.496, 6.599, 10.575], [7.209, 9.273, 7.96], [2.166, 7.961, 6.22], [4.532, 3.058, 13.149], [10.307, 8.63, 9.443], [8.178, 4.821, 13.13], [1.078, 0.036, 7.696], [4.611, 9.432, 7.804], [5.838, 8.989, 8.758], [5.655, 7.423, 9.147], [10.0, 0.772, 16.955], [7.79, 2.785, 18.817], [2.604, 4.734, 24.252], [5.448, 8.915, 17.538], [10.555, 9.854, 19.353], [5.043, 1.224, 24.302], [2.977, 2.693, 14.354], [10.65, 2.818, 19.064], [2.64, 2.987, 22.296], [9.251, 7.754, 20.38], [2.603, 1.234, 24.249], [7.856, 8.228, 24.253], [1.736, 1.222, 20.683], [6.481, 4.728, 22.779], [1.233, 4.73, 22.777], [9.149, 6.477, 23.877], [1.139, 4.746, 20.677], [9.098, 3.051, 20.254], [6.704, 8.465, 20.659], [3.648, 7.035, 20.372], [7.799, 9.089, 16.012], [5.046, 4.726, 24.303], [6.481, 1.226, 22.78], [10.294, 1.229, 24.305], [4.27, 1.53, 15.633], [2.642, 9.978, 22.295], [10.319, 3.605, 16.665], [10.297, 4.728, 24.302], [1.503, 8.052, 20.692], [5.238, 1.189, 18.301], [10.612, 2.981, 22.487], [5.304, 6.496, 19.509], [7.61, 10.05, 18.768], [9.147, 9.976, 23.878], [10.617, 9.982, 22.489], [5.364, 2.976, 22.489], [1.994, 9.88, 19.948], [6.687, 4.601, 20.658], [7.891, 6.479, 22.294], [10.615, 6.479, 22.484], [6.275, 6.76, 16.007], [4.09, 2.631, 17.222], [3.947, 9.034, 19.995], [10.775, 6.542, 19.692], [9.146, 2.978, 23.88], [5.366, 9.975, 22.487], [7.892, 9.973, 22.296], [7.856, 4.73, 24.25], [2.605, 8.227, 24.246], [5.884, 2.993, 19.651], [2.642, 6.475, 22.29], [10.875, 9.206, 17.35], [2.521, 6.325, 19.019], [5.366, 6.476, 22.487], [1.23, 1.232, 22.779], [6.143, 1.179, 20.66], [3.922, 3.405, 19.532], [7.705, 7.112, 18.14], [5.692, 10.039, 19.442], [2.004, 3.05, 19.953], [10.297, 8.227, 24.299], [9.194, 1.198, 20.786], [1.233, 8.228, 22.774], [6.484, 8.226, 22.78], [3.897, 6.476, 23.875], [3.896, 2.978, 23.878], [5.046, 8.226, 24.303], [7.444, 6.553, 20.105], [3.897, 9.975, 23.877], [7.889, 2.977, 22.297], [7.853, 1.227, 24.25], [8.79, 9.797, 20.342], [4.2, 5.929, 17.236], [10.627, 7.305, 17.9], [7.075, 2.484, 12.9], [8.151, 4.739, 17.101], [3.375, 4.0, 15.88], [1.039, 9.168, 15.559], [9.104, 5.257, 19.636], [8.075, 3.072, 15.233], [5.674, 3.831, 17.681], [6.856, 8.078, 16.969], [10.396, 0.214, 14.31], [0.552, 2.226, 17.071], [1.426, 1.876, 15.591], [3.369, 9.766, 15.634], [7.48, 1.152, 16.871], [2.219, 2.295, 17.991], [3.93, 7.842, 14.081], [6.289, 7.054, 13.664], [2.21, 9.676, 17.967]]}, "run_times": ["melt and quench of 2 cells with the learned potential PET-MAD, 64 runs (163 atoms): 2,560 to 5,248 s each on 4 vCPUs (AMD EPYC, Intel Xeon).", "r²SCAN relaxation, 128 runs (163 atoms): 107 to 1,574 s each on 16 vCPUs (AMD EPYC, Intel Xeon).", "HSE06 single point, 4 runs (163 atoms): 439 to 1,027 s each on 16 vCPUs (AMD EPYC, Intel Xeon)."]}